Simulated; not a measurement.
{"formula": "Y6In5Sn", "space_group": "Immm", "property": "electric field gradients and quadrupole couplings", "method": {"name": "r²SCAN", "program": "dft", "known_error": "In our tests on 74 crystals, 83 quadrupole couplings of various elements lay typically 10% from the measured ones, and within 25% four times in five, though small ones can be far off."}, "notes": ["Spin–orbit coupling is left out, which can move the gradients at and beside In and Sn. In our tests it moved some heavy elements' by next to nothing, and Bi's in Bi₂Se₃ by over half."], "caution": "Some of these results are doubtful; see the notes after them.", "structure": {"cell": {"a": 5.343, "b": 7.435, "c": 16.041}, "sites": [["Y", "4g", 0, 0.2533, 0], ["Y", "8l", 0, 0.248, 0.335], ["In", "2b", 0, 0.5, 0.5], ["In", "4i", 0, 0, 0.1661], ["In", "4j", 0.5, 0, 0.3281], ["Sn", "2c", 0.5, 0.5, 0]], "relaxed_in": "r²SCAN", "starting_structure": "a calculated one from the Alexandria database"}, "values": {"sites": null}, "ground_state": {"method": "r²SCAN", "program": "dft", "energy_above_hull_meV_per_atom": 80, "magnetic_order": "none"}, "notes_on_the_results": {"notes": ["The gradients are for atoms at rest. Vzz is the tensor's principal value of largest size, in 10²¹ V/m², and η its asymmetry. C_Q is the size of eQVzz/h, for ¹¹⁵In, which has spin 9/2 and Q = +772 mb (Stone, IAEA, INDC(NDS)-0833, 2021). A site's number counts its element's sites in the structure's order. None is given as a value, since a gradient at In didn't settle.", "At In1, Vzz = +2.73 along b and η = 0.62, so ¹¹⁵In has C_Q = 50.9 MHz and its highest NQR line at 8.21 MHz. A coarser mesh of k-points changes it by 6%.", "The gradient at In2 didn't settle, since its Vzz of about −0.16 changes by 0.27 on a coarser mesh of k-points.", "The gradient at In3 didn't settle, since its Vzz of about −0.53 changes by 0.24 on a coarser mesh of k-points.", "By Löwdin's projections, In1's p orbital along the axis of Vzz holds 0.76 electrons, and the two across it 0.79 each on average. These counts move charge from anions to cations, so they compare only between sites with like neighbours, and to about 0.03 electron. In our tests an imbalance of under 0.2 electron followed the gradient poorly.", "Vzz at other sites: Y1 −0.27 (with η = 0.95, so of unsure sign), Y2 −0.32, Sn +3.21.", "At another element's site that isn't called unsure, a coarser mesh of k-points may change the gradient by up to a quarter, or by 0.04 × 10²¹ V/m² where it is small."]}, "run_times": {"this_property": ["r²SCAN single point with electric field gradients, 2 runs (12 atoms): 11 s (320 k-points) and 18 s (576 k-points) on 16 vCPUs (AMD EPYC).", "r²SCAN single point (12 atoms, 320 k-points): 17 s on 16 vCPUs (AMD EPYC).", "Together these used 12 vCPU-minutes."]}}